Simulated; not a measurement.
{"fragment": "SiCl4", "formula": "SiCl4", "covered_by": "CO*, 4 in the cell, or 3.4 a nm²", "face": "CoSi(100)", "about": "Part of a network of reactions for the thermal atomic layer deposition of CoSi on itself. The slab was cut from the crystal at rev-vdW-DF2's lattice (a = 4.419 Å), and is 7.5 Å thick, with its lowest 50% of atoms held and Co and Si outermost. In rev-vdW-DF2 it had the lowest surface energy, by only 1 to 3%, of 29 endings of 6 low-index faces that aren't polar, each in its smallest cell, at chemical potentials midway between those of the film's equilibria with its two neighbouring solids. In rev-vdW-DF2's tests of this slab with Cl, CO and an adatom, a finer k-mesh than the energies' moved an energy of adsorption by up to 0.008 eV (0.5%), a wider cell (where the site was the same) by 0.005 eV (0.3%), and more held layers by 0.01 eV (0.7%), where the percentages are of those energies' mean size. The clean slab has no moment in rev-vdW-DF2, but r²SCAN+rVV10 has a magnetic state that is 20 meV an atom lower, which isn't used.", "method": "Plane-wave PAW DFT in our DFT code. rev-vdW-DF2 made the structures and vibrations, from starts that learned potentials proposed, and r²SCAN+rVV10, optB88-vdW and RPBE are single points on those structures. optB88-vdW is close kin to rev-vdW-DF2, so their agreement shows little. RPBE has no dispersion, so it binds large fragments too weakly, to the slab and to each other. A star marks what is adsorbed. Energies are electronic, with no zero-point energy unless they say so. PET-MAD ran with D3 dispersion. The slab is Co48Si48, with its lowest 48 atoms held, in a cell of 1.17 nm² by 27.5 Å, with a dipole correction. Its k-mesh is 2×2 shifted for structures and 3×3 for energies, which are extrapolated from a Gaussian smearing of 0.2 eV. Each energy had a search for lower electronic states. rev-vdW-DF2's also tested for a magnet, and the other methods have spin only where it found one. In a bond or a structure the slab's atoms are marked (s) and the layer's (l), and z is from the slab's highest atom under the layer alone. Atoms count as bonded within 1.22 times the sum of their covalent radii plus 0.1 Å, and hollows of different stacking aren't told apart. Wavenumbers are with the slab held still, so by the reduced mass the stretch of a bond to one of its atoms is too low, by up to about half where that atom is much the lighter. The layer is held still too, so the stretch of a heavy atom's bond to one of its light atoms can be several times too low. The layer's copies are spectators, and whatever the equation names is added to them. Every structure has that same count, which stay whole on the slab but are arranged anew, and its energy is taken against the layer alone, as its own search arranged it, which needn't be the lowest way. What is added can squeeze the spectators into the rest of a small cell, which can cost more than on a wide face at this coverage. Only a metal atom that is added, bare or in a complex, may bond to spectators, and not if one of its ligands is their like. Any other bond to one counts as another species, and so as another step. Whether such a layer would form, or last at a process's temperature, isn't tested here.", "the_layer_alone_in_rev-vdW-DF2": {"copies_by_their_bonds": {"C to 1 Co": 4}}, "known_errors": ["Against 9 binding energies of H, O and small molecules on Ru, Rh and Ir, derived from measurements, the mean absolute error was 0.33 eV (29% of the mean size) in rev-vdW-DF2, 0.49 (43%) in r²SCAN+rVV10, 0.33 (29%) in optB88-vdW and 0.29 (25%) in RPBE. In rev-vdW-DF2, all of them were too strong. RPBE's error is mostly that of NH₃ and two alkanes, which it binds too weakly or not at all. In rev-vdW-DF2, 7 differences between them of over 0.2 eV (0.61 on average) were 25% off, and 100% had the right sign. So rev-vdW-DF2 missed our pass mark (0.2 eV and 25%, with differences under 50% off and 85% right in sign). Trends between faces are barely tested. No measured case had a halogen, a precursor or a large ligand, or was on Mo or a compound.", "That check is of clean faces. Among spectators only two values were checked, water's binding among O on Ru and CO's barrier to burning among O on Rh (with 0.44 of a layer, against the measured 0.5), and the mean absolute error was 0.18 eV (20% of the mean size) in rev-vdW-DF2, 0.33 (37%) in r²SCAN+rVV10, 0.18 (21%) in optB88-vdW and 0.27 (30%) in RPBE. These are too few for a pass.", "A lower arrangement may exist. A fragment that is no step's reactant has seldom had such a start.", "Of 161 random states and tops on covered faces, a search twice as long from another seed found one lower by over 0.1 eV for 29 (18%), by 1.12 eV at most, and only a higher one for 25. It found one for 1 of the 2 that had none.", "In 14 random cases with no spin in the narrower cells, VASP's r²SCAN+rVV10 gave the saddles' heights over their two ends within 0.008 eV of this program's on average (1.0% of their mean size), and 0.04 eV at worst."], "search": "The learned potential PET-MAD relaxed 56 starts, and then 32 changes to the lowest. The starts brought the free molecule down onto the layer or into a hole in it, or took its poses from the clean face, so a lower form may lie behind a barrier. Another learned potential relaxed the lowest again. DFT relaxed 6 of the proposed structures.", "reaction": "SiCl4(g) → SiCl4*", "its_energy_eV": {"covered": {"rev-vdW-DF2": -0.82, "r²SCAN+rVV10": -0.94, "optB88-vdW": -0.95, "RPBE": 0.24, "range": "1.19 eV, 161% of their mean size (0.13 eV without RPBE)", "signs": "differ, but only by RPBE's"}, "clean": {"rev-vdW-DF2": -0.63, "r²SCAN+rVV10": -0.74, "optB88-vdW": -0.71, "RPBE": 0.26}}, "rise_from_the_clean_face_eV": {"rev-vdW-DF2": -0.19, "r²SCAN+rVV10": -0.2, "optB88-vdW": -0.23, "RPBE": -0.02, "range": "0.21 eV, 131% of their mean size (0.04 eV without RPBE)", "signs": "too near zero to tell"}, "in_rev-vdW-DF2": {"bonded": "Cl to 1 Co", "bonded_on_the_clean_face": "Cl to 1 Co", "bonds_to_the_slab_Å": {"Cl5–Co(s)": [2.38]}, "own_bonds_Å": {"Cl1–Si2": 2.03, "Si2–Cl3": 2.02, "Si2–Cl4": 2.03, "Si2–Cl5": 2.09}, "bader_charge_e": 0.02, "bader_charges_e": {"Cl1": -0.71, "Si2": 2.84, "Cl3": -0.7, "Cl4": -0.71, "Cl5": -0.7}, "work_function_eV": {"the_layer_alone": 5.53, "with_it": 5.0}, "wavenumbers_cm-1": "26 27 30 55 61 85 141 163 200 211 216 384 527 593 608", "to_the_nearest_spectators_Å": ["Cl1–O(l) 3.40", "Cl4–O(l) 3.41", "Cl1–O(l) 3.65"], "structure_Å": "Cl1 0.00 0.00 3.15; Si2 -0.45 1.94 3.52; Cl3 0.00 2.45 5.43; Cl4 -2.41 2.30 3.12; Cl5 0.71 3.15 2.28; Co(s) 0.33 2.76 -0.04; O(l) 0.51 -3.35 2.91; O(l) -5.75 2.99 2.90; O(l) 3.64 -0.10 2.90"}, "run_times": ["a search for a fragment's layers with the learned potential PET-MAD (132 atoms): 5,881 s on 16 vCPUs (AMD EPYC).", "anneals by molecular dynamics, and relaxations with a learned potential, and not DFT (104 atoms): 109 s on one shared H100.", "relaxations with a learned potential, and not DFT, 2 runs (104 to 109 atoms): 1 to 3 s each on one shared H100.", "rev-vdW-DF2 relaxation of a slab in our DFT code, 10 runs (104 to 109 atoms): 105 to 340 s each on 16 vCPUs (AMD EPYC, Intel Xeon).", "rev-vdW-DF2 single point on a slab in our DFT code, with a search for lower electronic states, 4 runs (104 to 109 atoms): 69 to 728 s each on 16 vCPUs (AMD EPYC, Intel Xeon).", "a search for a fragment's poses with the learned potential PET-MAD (101 atoms): 779 s on 16 vCPUs (AMD EPYC).", "a search for a fragment's poses among spectators with the learned potential PET-MAD (109 atoms): 644 s on 16 vCPUs (Intel Xeon).", "r²SCAN+rVV10 single point on a slab in our DFT code, with a search for lower electronic states, 2 runs (104 to 109 atoms): 196 to 423 s each on 16 vCPUs (AMD EPYC, Intel Xeon).", "optB88-vdW single point on a slab in our DFT code, with a search for lower electronic states, 2 runs (104 to 109 atoms): 51 to 71 s each on 16 vCPUs (AMD EPYC).", "RPBE single point on a slab in our DFT code, with a search for lower electronic states, 2 runs (104 to 109 atoms): 72 to 113 s each on 16 vCPUs (Intel Xeon).", "rev-vdW-DF2 force constants of an adsorbate by finite differences in our DFT code (109 atoms): 1,150 s on 16 vCPUs (Intel Xeon)."]}